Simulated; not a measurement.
{"material": "amorphous Al₀.₆Ti₀.₄O₁.₇ on GaSb", "family": "amorphous insulators on silicon, germanium and other cubic channels", "design": {"channel": "GaSb", "host": "Al", "guest": "Ti", "share": 0.4, "nitrogen": 0}, "what": "one cell of amorphous Al₀.₆Ti₀.₄O₁.₇", "formula": "Al26Ti17O73", "method": "Quenched from the melt with the learned potential PET-MAD, which also gave the vibrations, and relaxed with its cell in r²SCAN (our DFT code). The gap with vibrations is from one snapshot, so its difference from the gap at rest is noisy. A gap is at Γ. It passes over one filled level for every 20 anions, and up to as many empty ones that are spread over fewer than ten atoms. The optical permittivity is from r²SCAN in VASP.", "check_against_measurements": {"summary": "This method failed its check, against internal photoemission from one group on 12 channels and photoemission from seven groups on silicon. Between channels, a change in the insulator's conduction edge over the channel's valence edge was 0.68 eV off (root mean square), where 0.5 was allowed and predicting no change gives 0.70. A change of insulator was 0.69 eV off for electrons, against 0.64, and 0.87 for holes, against 0.92. Without silica, both were about twice as far off as predicting no change. Against internal photoemission, the conduction edges of insulators other than silica lay 0.5 eV too low on silicon, on average, and 0.5 eV too high on germanium. Barriers for holes were 0.7 eV too high on average, and Al₂O₃'s and HfO₂'s on silicon 0.9 to 2.3 eV too high. Nine of the alloy channels weren't compared, SiGe among them. The channel's gap, which the barrier for electrons subtracts, is unchecked, as are the density, the permittivity and the bonds.", "properties": {}}, "caveats": ["By our own rule, a cell is partly crystallised if its cations' strongest Bragg peak is over half a perfect crystal's. Glassy ones have 0.15 to 0.4 of it, and some lie between.", "The hybrid's gaps of these glasses can miss those of real films by about 2 eV either way. Silica's is 9.9 eV against a measured 8.9 (Afanas'ev and Stesmans, 2000)."], "quench_ps": 14.1, "partly_crystallised": false, "density_g_cm3": 3.106, "optical_permittivity_zz": 3.375, "gap_ev": {"r2scan": 3.431, "hse06": 4.732, "dielectric_dependent_pbe0": 5.95, "dielectric_dependent_pbe0_with_vibrations": 5.627}, "cations": {"Al": {"anions_around": 4.5, "median_bond_angstrom": 1.796}, "Ti": {"anions_around": 5.294, "median_bond_angstrom": 1.927}}, "largest_force_left_ev_angstrom": 0.017, "structure_from_learned_potential": {"lattice_angstrom": [[11.317, 0.0, 0.0], [0.0, 11.317, 0.0], [0.0, 0.0, 11.317]], "sites_fractional": [["O", 0.1983, 0.7243, 0.8209], ["Al", 0.6053, 0.9244, 0.5563], ["O", 0.214, 0.5514, 0.1048], ["O", 0.9097, 0.4454, 0.7256], ["Al", 0.8072, 0.4653, 0.6096], ["O", 0.4474, 0.5926, 0.245], ["Ti", 0.0584, 0.9612, 0.0913], ["Ti", 0.3657, 0.8613, 0.0964], ["Ti", 0.5747, 0.8038, 0.8495], ["O", 0.9475, 0.1988, 0.3848], ["O", 0.0646, 0.2584, 0.8096], ["Al", 0.0676, 0.7752, 0.8862], ["O", 0.1689, 0.1739, 0.4202], ["Ti", 0.5522, 0.0629, 0.0059], ["O", 0.6546, 0.0832, 0.8871], ["Ti", 0.49, 0.2869, 0.127], ["Al", 0.4343, 0.9041, 0.3735], ["Al", 0.5201, 0.2686, 0.3849], ["O", 0.4155, 0.1495, 0.044], ["Ti", 0.1055, 0.701, 0.198], ["O", 0.3688, 0.2445, 0.4227], ["O", 0.8535, 0.9975, 0.709], ["O", 0.6264, 0.5016, 0.4387], ["O", 0.7006, 0.8382, 0.9527], ["O", 0.0262, 0.0587, 0.2327], ["Ti", 0.6422, 0.0699, 0.2898], ["O", 0.1006, 0.0815, 0.6478], ["O", 0.7906, 0.9583, 0.2996], ["Ti", 0.9569, 0.9466, 0.3412], ["O", 0.478, 0.9207, 0.9687], ["O", 0.6312, 0.3946, 0.8909], ["Ti", 0.9361, 0.5207, 0.88], ["O", 0.069, 0.298, 0.5669], ["O", 0.0185, 0.783, 0.6198], ["O", 0.4975, 0.1535, 0.2633], ["O", 0.071, 0.7913, 0.0374], ["O", 0.3907, 0.7068, 0.0092], ["Al", 0.663, 0.6583, 0.493], ["Ti", 0.2465, 0.1258, 0.0053], ["O", 0.2659, 0.7573, 0.1805], ["O", 0.5553, 0.3074, 0.5351], ["Al", 0.6791, 0.233, 0.5948], ["Al", 0.2406, 0.2881, 0.5117], ["O", 0.7936, 0.7637, 0.1755], ["Al", 0.9799, 0.439, 0.2302], ["Al", 0.302, 0.1316, 0.3359], ["Ti", 0.2477, 0.4419, 0.9917], ["O", 0.4562, 0.8545, 0.5252], ["O", 0.0551, 0.8527, 0.241], ["O", 0.8479, 0.4139, 0.301], ["O", 0.9942, 0.6559, 0.8144], ["Al", 0.8249, 0.2932, 0.3864], ["O", 0.0601, 0.4483, 0.9511], ["O", 0.6884, 0.5397, 0.155], ["Al", 0.0301, 0.2783, 0.9724], ["Al", 0.94, 0.6945, 0.5146], ["O", 0.451, 0.4619, 0.6974], ["O", 0.9076, 0.7825, 0.392], ["O", 0.6536, 0.6905, 0.3379], ["O", 0.7049, 0.8169, 0.5023], ["Al", 0.4148, 0.7334, 0.615], ["Al", 0.0435, 0.3678, 0.7006], ["O", 0.6226, 0.2327, 0.0544], ["Al", 0.7587, 0.8039, 0.342], ["Al", 0.5784, 0.5011, 0.7955], ["O", 0.6503, 0.0756, 0.5931], ["O", 0.0123, 0.3086, 0.1403], ["O", 0.8329, 0.5851, 0.9734], ["O", 0.2026, 0.2874, 0.9877], ["O", 0.0755, 0.1117, 0.0137], ["O", 0.5282, 0.636, 0.5736], ["Ti", 0.1284, 0.6524, 0.6737], ["O", 0.6685, 0.4722, 0.6721], ["Al", 0.8177, 0.6154, 0.1234], ["Al", 0.0402, 0.15, 0.5091], ["O", 0.2641, 0.4445, 0.5154], ["O", 0.9665, 0.5862, 0.1768], ["O", 0.596, 0.6475, 0.8426], ["O", 0.9883, 0.9956, 0.4866], ["O", 0.3118, 0.9871, 0.3683], ["Al", 0.2973, 0.4385, 0.6854], ["O", 0.1501, 0.6306, 0.3296], ["Al", 0.71, 0.0467, 0.7404], ["Al", 0.1475, 0.5103, 0.4288], ["O", 0.9018, 0.9608, 0.0465], ["Al", 0.3365, 0.6752, 0.8654], ["O", 0.3959, 0.3983, 0.061], ["Al", 0.1805, 0.1713, 0.7483], ["O", 0.2401, 0.9677, 0.0748], ["O", 0.6498, 0.0099, 0.1296], ["O", 0.7993, 0.3245, 0.5379], ["O", 0.0971, 0.3976, 0.329], ["Ti", 0.0808, 0.2199, 0.2611], ["O", 0.6919, 0.2044, 0.3674], ["O", 0.5335, 0.3703, 0.266], ["Ti", 0.9971, 0.9474, 0.6785], ["O", 0.4594, 0.8722, 0.2199], ["O", 0.8113, 0.6088, 0.5439], ["O", 0.0472, 0.5804, 0.5298], ["O", 0.0443, 0.9126, 0.823], ["Ti", 0.7186, 0.2667, 0.9053], ["O", 0.6213, 0.8995, 0.7231], ["O", 0.7268, 0.2175, 0.7427], ["Al", 0.5468, 0.4671, 0.5692], ["O", 0.3151, 0.5175, 0.8624], ["O", 0.264, 0.097, 0.8538], ["Al", 0.3454, 0.6266, 0.1417], ["O", 0.422, 0.7641, 0.7688], ["O", 0.2733, 0.277, 0.671], ["O", 0.5741, 0.9787, 0.3976], ["Ti", 0.7664, 0.894, 0.0831], ["O", 0.1479, 0.4873, 0.7135], ["O", 0.2703, 0.6726, 0.6063], ["Ti", 0.5923, 0.539, 0.2763], ["O", 0.8683, 0.301, 0.9437], ["O", 0.231, 0.186, 0.2056]]}, "structure_after_r2scan": {"lattice_angstrom": [[11.287, 0.061, -0.056], [0.061, 11.125, -0.082], [-0.056, -0.082, 11.426]], "sites_fractional": [["O", 0.1978, 0.7218, 0.8208], ["Al", 0.604, 0.9285, 0.555], ["O", 0.2034, 0.5547, 0.0994], ["O", 0.9089, 0.4455, 0.726], ["Al", 0.8078, 0.466, 0.6093], ["O", 0.4497, 0.5973, 0.2487], ["Ti", 0.0616, 0.9556, 0.0943], ["Ti", 0.3687, 0.8477, 0.1012], ["Ti", 0.5757, 0.8083, 0.848], ["O", 0.9474, 0.1947, 0.3853], ["O", 0.0677, 0.2578, 0.8116], ["Al", 0.0689, 0.7785, 0.8855], ["O", 0.1714, 0.1706, 0.4204], ["Ti", 0.547, 0.0648, 0.0058], ["O", 0.6479, 0.0878, 0.8871], ["Ti", 0.4847, 0.2986, 0.1259], ["Al", 0.4372, 0.8996, 0.3702], ["Al", 0.5207, 0.2677, 0.3855], ["O", 0.4131, 0.161, 0.041], ["Ti", 0.1134, 0.6923, 0.1967], ["O", 0.3718, 0.2388, 0.4266], ["O", 0.8516, 1.0, 0.7089], ["O", 0.6275, 0.5024, 0.4394], ["O", 0.7049, 0.843, 0.9476], ["O", 0.0313, 0.0568, 0.2334], ["Ti", 0.6388, 0.0695, 0.2864], ["O", 0.1033, 0.0791, 0.6471], ["O", 0.7905, 0.9625, 0.3001], ["Ti", 0.959, 0.9474, 0.3395], ["O", 0.4783, 0.9193, 0.9696], ["O", 0.6283, 0.3981, 0.8922], ["Ti", 0.9318, 0.5272, 0.8775], ["O", 0.0698, 0.2963, 0.5688], ["O", 0.0173, 0.7837, 0.6201], ["O", 0.4921, 0.1526, 0.2595], ["O", 0.0747, 0.79, 0.0356], ["O", 0.3936, 0.6948, 0.0065], ["Al", 0.6638, 0.6615, 0.4924], ["Ti", 0.2468, 0.1197, 0.0058], ["O", 0.2737, 0.7449, 0.1788], ["O", 0.5549, 0.3101, 0.5346], ["Al", 0.6777, 0.2378, 0.6001], ["Al", 0.2446, 0.2832, 0.5157], ["O", 0.7899, 0.7651, 0.1747], ["Al", 0.9756, 0.4377, 0.2341], ["Al", 0.3066, 0.1287, 0.3332], ["Ti", 0.2309, 0.4455, 0.9829], ["O", 0.4555, 0.8584, 0.5241], ["O", 0.0566, 0.8481, 0.2387], ["O", 0.8457, 0.4132, 0.3058], ["O", 0.9899, 0.6614, 0.814], ["Al", 0.8235, 0.2907, 0.3888], ["O", 0.0563, 0.4488, 0.9478], ["O", 0.687, 0.5366, 0.1542], ["Al", 0.0279, 0.2734, 0.9746], ["Al", 0.9388, 0.6961, 0.5128], ["O", 0.4522, 0.4666, 0.6959], ["O", 0.9079, 0.7816, 0.3894], ["O", 0.6555, 0.6923, 0.3387], ["O", 0.7068, 0.8211, 0.5019], ["Al", 0.4142, 0.7384, 0.6152], ["Al", 0.0434, 0.3663, 0.7021], ["O", 0.6185, 0.2417, 0.0583], ["Al", 0.7587, 0.8074, 0.3417], ["Al", 0.5799, 0.5024, 0.7931], ["O", 0.6478, 0.0797, 0.5945], ["O", 0.0121, 0.3086, 0.1413], ["O", 0.8291, 0.5888, 0.9731], ["O", 0.2049, 0.2879, 0.9923], ["O", 0.0775, 0.1107, 0.0146], ["O", 0.5297, 0.6407, 0.5732], ["Ti", 0.1283, 0.6543, 0.6718], ["O", 0.6694, 0.4709, 0.6716], ["Al", 0.8151, 0.6142, 0.1234], ["Al", 0.0425, 0.1477, 0.508], ["O", 0.2649, 0.442, 0.5182], ["O", 0.9643, 0.5838, 0.1768], ["O", 0.5993, 0.6504, 0.8409], ["O", 0.9916, 0.9914, 0.4858], ["O", 0.3114, 0.9799, 0.3574], ["Al", 0.2988, 0.4378, 0.6912], ["O", 0.1537, 0.6265, 0.3303], ["Al", 0.7067, 0.0492, 0.7412], ["Al", 0.1489, 0.508, 0.4308], ["O", 0.9038, 0.9612, 0.0503], ["Al", 0.3385, 0.6732, 0.8626], ["O", 0.3914, 0.43, 0.073], ["Al", 0.1835, 0.1676, 0.7503], ["O", 0.2448, 0.9637, 0.077], ["O", 0.6496, 0.0133, 0.1263], ["O", 0.7996, 0.3214, 0.5396], ["O", 0.0947, 0.3951, 0.3312], ["Ti", 0.0833, 0.2199, 0.2624], ["O", 0.6878, 0.2068, 0.3633], ["O", 0.5274, 0.3715, 0.2684], ["Ti", 0.9966, 0.9494, 0.6799], ["O", 0.4699, 0.8649, 0.2191], ["O", 0.8116, 0.6103, 0.5454], ["O", 0.0469, 0.5801, 0.5282], ["O", 0.0468, 0.9173, 0.823], ["Ti", 0.7149, 0.2667, 0.9092], ["O", 0.6187, 0.9029, 0.7213], ["O", 0.7252, 0.2205, 0.7464], ["Al", 0.5462, 0.4714, 0.568], ["O", 0.3123, 0.5116, 0.8569], ["O", 0.2661, 0.0912, 0.8551], ["Al", 0.3562, 0.5963, 0.1298], ["O", 0.4208, 0.7656, 0.7688], ["O", 0.2762, 0.2739, 0.6748], ["O", 0.5732, 0.9811, 0.3971], ["Ti", 0.7669, 0.8954, 0.081], ["O", 0.1466, 0.4878, 0.7121], ["O", 0.2694, 0.6764, 0.6066], ["Ti", 0.5943, 0.5404, 0.2781], ["O", 0.8667, 0.2928, 0.9472], ["O", 0.2326, 0.1878, 0.2078]]}, "run_times": ["r²SCAN and HSE06 on the channel's crystal in our DFT code (8 atoms): 64 s on 16 vCPUs (AMD EPYC).", "melt, quench and vibrations of the glass with PET-MAD, 6 runs (116 atoms): 2,642 to 3,675 s each on 4 vCPUs (AMD EPYC).", "r²SCAN relaxation of the glass in our DFT code, 6 runs (116 atoms): 158 to 396 s each on 16 vCPUs (AMD EPYC, Intel Xeon).", "levels of the glass in our DFT code, once with HSE06 and twice with dielectric-dependent PBE0, 6 runs (116 atoms): 231 to 496 s each on 16 vCPUs (AMD EPYC, Intel Xeon).", "melt and quench of the insulator on the channel with PET-MAD, 10 runs (270 atoms): 803 to 1,779 s each on 16 vCPUs (AMD EPYC, Intel Xeon).", "r²SCAN relaxation of the stack in our DFT code, 10 runs (270 atoms): 273 to 785 s each on 16 vCPUs (AMD EPYC, Intel Xeon)."]}